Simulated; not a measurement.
{"formula": "Ba6Sr7Ca16", "space_group": "Fm-3m", "property": "relaxed structure and formation energy", "method": {"name": "r²SCAN", "program": "dft", "known_error": "On alloys and other crystals with few anions or none in our tests, it missed measured formation enthalpies by 0.05 eV per atom and volumes by 1.5% on average. Its competing phases and elements may have used any of our builds. Put on one zero, their energies agreed within 0.13 meV per atom in nine of ten, but about one magnetic run in fifty ended in another state."}, "notes": ["A learned potential took the relaxation's first steps, and DFT finished it. No distortion of lower symmetry was looked for, except any that an order of spins or orbitals brings, so the crystal may be unstable against one.", "The hull is built from a list of measured and predicted phases of these elements, in the same method. Most of those were relaxed by a learned potential and then loosely by DFT, which in a few left the potential's cell as it was.", "The states at the Fermi level are averaged over about 0.1 eV.", "A label such as Sr1 counts that element's sites, in the structure's order.", "The formation energy is relative to bcc Ba, fcc Sr (ferromagnetic in r²SCAN, unlike the real metal; the moments lower that metal by about 8 meV per Sr atom) and fcc Ca.", "Our list of phases has no other structure of this formula, so none was compared."], "caution": "Some of these results are doubtful; see the notes after them.", "structure": {"cell": {"a": 18.443}, "sites": [["Ba", "24e", 0.2975, 0, 0], ["Sr", "4a", 0, 0, 0], ["Sr", "24d", 0, 0.25, 0.25], ["Ca", "32f", 0.1207, 0.1207, 0.1207], ["Ca", "32f", 0.3256, 0.3256, 0.3256]], "relaxed_in": "r²SCAN", "before_relaxation": {"source": "a calculated one from the Alexandria database", "space_group": "Fm-3m", "cell": {"a": 18.297}, "sites": [["Ba", "24e", 0.2895, 0, 0], ["Sr", "4a", 0, 0, 0], ["Sr", "24d", 0, 0.25, 0.25], ["Ca", "32f", 0.1204, 0.1204, 0.1204], ["Ca", "32f", 0.3253, 0.3253, 0.3253]]}}, "values": {"formation_energy_eV_per_atom": 0.056, "energy_above_hull_meV_per_atom": 65, "cohesive_energy_eV_per_atom": 1.95, "band_gap_eV": 0.0, "states_at_fermi_level_per_eV_per_atom": 0.95, "unenhanced_sommerfeld_coefficient_mJ_per_K2_per_mol_of_atoms": 2.24, "density_g_per_cm3": 2.2, "volume_Å3_per_atom": 54.08, "magnetic_order": "ferromagnetic", "kind_of_order_is_decided_in_this_method": true, "net_moment_μB_per_formula_unit": 0.64, "dimensions_of_bonding": 3, "is_polar": false, "nearest_neighbours_Å": {"Sr–Ca": 3.77, "Ba–Ca": 4.53}, "neighbours": {"Ba": "8 Ca (4 at 4.53 and 4 at 4.58 Å) and 4 Sr at 4.69 Å", "Sr1": "8 Ca at 3.86 Å [cube]", "Sr2": "8 Ca (4 at 3.77 and 4 at 4.04 Å) and 4 Ba at 4.69 Å [icosahedron]", "Ca1": "4 Sr (1 at 3.86 and 3 at 4.04 Å), 6 Ca (3 at 4.03 and 3 at 4.45 Å) and 3 Ba at 4.53 Å", "Ca2": "3 Sr at 3.77 Å, 6 Ca (3 at 3.94 and 3 at 4.03 Å) and 3 Ba at 4.58 Å [icosahedron]"}, "lowest_mixture_of_other_formulas": [{"formula": "Ca", "share_of_atoms": 0.447}, {"formula": "Sr2Ca", "space_group": "P-3m1", "share_of_atoms": 0.314, "formation_energy_eV_per_atom": -0.01, "structure_is_from": "our own calculations"}, {"formula": "Ba13Sr2", "space_group": "P-1", "share_of_atoms": 0.239, "formation_energy_eV_per_atom": -0.022, "structure_is_from": "Alexandria"}], "energy_above_that_mixture_meV_per_atom": 65}, "notes_on_the_results": {"notes": ["DFT often gives a metal weak moments that the real one lacks, so this one's may not be real."]}, "run_times": {"relaxation_and_ground_state": ["The learned potential PET-MAD, first guess at the structure, which DFT may not use (29 atoms): 17 s on 4 vCPUs (Intel Xeon).", "r²SCAN single point, 2 runs (29 atoms): 38 s (3×3×3 k-mesh, light settings) and 2.6 min (2×2×2 k-mesh, spin-polarised) on 4 vCPUs (Intel Xeon).", "r²SCAN single point, 7 runs (spin-polarised): from 38 s (29 atoms, 3×3×3 k-mesh, light settings) to 10 min (116 atoms, 16 k-points, light settings) on 16 vCPUs (Intel Xeon), summing to 22 min.", "r²SCAN relaxation, 5 runs (spin-polarised): from 94 s (29 atoms, 4×4×4 k-mesh, 3 steps) to 7.5 min (58 atoms, 16 k-points, 7 steps) on 16 vCPUs, summing to 18 min.", "r²SCAN single point with band energies (29 atoms, 4×4×4 k-mesh, bands at 22 k-points, spin-polarised): 2.4 min on 16 vCPUs (Intel Xeon).", "Together these used 12 vCPU-hours."]}}